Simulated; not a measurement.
{"series": "Guests put into the same voids of amorphous NbN, in which only the guest changes", "guest": "Mo", "host": "amorphous NbN", "what": "One extra Mo atom, put in turn into each cell's roomiest void and the roomiest that lies 4.5 Å or more from that, and the lowest way that was found out of the place in which it comes to rest. That can be the site of a host atom, which it has pushed away. These are single hops, often uphill or with neighbours moving too, and not a path across the film.", "method": "Plane-wave PAW DFT in our DFT code, in neutral cells at the host's own lattice, with a Gaussian smearing of 0.1 eV and no vibrational terms. r²SCAN relaxed the atoms to about 0.025 eV/Å, and ran climbing-image elastic bands to 0.06, at the one k-point (¼, ¼, ¼) and without the program's default test that a top has only one unstable direction. Its energies are single points with a search for lower electronic states, on a shifted 2×2×2 mesh, with a smooth cutoff centred on 510 eV, and are extrapolated to no smearing. PBEsol and RPBE have the same structures, scaled to the host's volume in that functional, with no relaxation or search of their own, so a very low barrier can come out negative. They start from r²SCAN's state, or for a foreign guest from V to Ni afresh, with a moment on it.", "search": "The learned potential PET-MAD-S 1.6 let the guest fall, up to six times, to any lower state that it found within 2 Å or behind a barrier under 0.3 eV. It then pulled it in up to 16 directions until it rested in a well 2 Å or more away, and relaxed up to six of those paths. r²SCAN ran up to four of the lowest. From r²SCAN's start, another learned potential then made bands to up to 32 points around the guest, and r²SCAN ran up to three of the lowest. Where r²SCAN met a lower start, both searches proposed again from there, for up to six rounds in all. r²SCAN's lowest band from the last start that moves the guest 1.8 Å or more is given, with any that ends in a well preferred.", "definitions": "The solution energy is the cell's with the guest, less the host's and that of an atom of the guest's element. Where the host relaxed to a lower state once the guest was taken out, that state is the reference (host_settled_by_eV). The barrier is the path's top over its start, and the top over the element is the sum of those two. Any settling of the glass along the path counts in its top and end. An element's reference is its crystal, relaxed in each functional: body-centred cubic Mo. A rate is (kT/h) exp(−barrier/kT), with that prefactor assumed, for a guest that is already at the start. It ignores the hop back, and so is no rate of diffusion. Neighbours lie within 0.45 Å of the sum of the two covalent radii. Charges and volumes are Bader's, and are null where the program warned of unstable basins at or beside the guest, and for Be, whose charges proved erratic. Moments are Hirshfeld's, and in a host that is otherwise no magnet a small one on the cell alone may be an artefact. atoms_near lists those within 3.6 Å of the guest, by their x, y and z from it in Å. band is at the one k-point, and gives each image's distance of the guest from its start in Å, and its energy in eV. Of the other bands, an unfinished one was usually stopped as too high, so its top is no saddle, and one to no well ends under 0.05 eV below its top. band's_warnings are the program's own codes. estimated_change_at_a_relaxed_volume_eV comes from the pressures and the bulk modulus, and isn't included in any value.", "lab_check": "This missed its check. It rests on three loose measurements of Cu's activation energy, with a mark of 25% on average. The last probably includes the energy of solution, and our mean top over the element is 58% under it. We found no value that we could use for amorphous Ta–N, Ta–Si–N, Ti–Si–N, W–N or a carbide. In 32 scored cases in metallic glasses the same barrier was on average 53% off, and too low in all. So these single hops' barriers and rates shouldn't be taken for those of long-range diffusion. No solution energy was checked.", "known_errors": "Sites differ, so in nitrides and carbides a case's mean solution energy has a standard error of about 0.24 eV (34% of its typical size), and its mean barrier one of 0.23 eV (18%). In other hosts those are 0.16 eV (26%) and 0.18 eV (16%). A missed path leaves a barrier too high, and a missed site leaves a solution energy too high and usually its barrier too low. A settling of the glass that no run exposed counts as binding, and leaves a solution energy too low. The later rounds of the search lowered the first round's top by over 0.1 eV in 161 of 791 voids. In 5% of hops the motion across the top is chiefly the host's, so the barrier of the guest's own step may differ. In 15 cases, a search twice as hard from another seed moved 90 solution energies by a mean of 0.24 eV (31% of their mean size): 22 down and 14 up by over 0.1 eV, and at worst by 2.0. It moved 88 barriers by a mean of 0.29 eV (22% of their mean size): 22 down and 24 up by over 0.1 eV, and at worst by 2.5. It moved those 15 cases' mean barriers by a mean of 0.16 eV (12% of their mean size). Going from the one k-point to the mesh moved 1309 barriers of voids and vacancies by a mean of 0.05 eV (5% of their mean size), and a 3×3×3 mesh then moved 16 voids' barriers by a mean of 0.02 eV (1% of their mean size). VASP's r²SCAN, on the same structures, differed from 23 barriers by a mean of 0.005 eV (0.5% of their mean size). The test of a top's order left 13 voids' barriers unchanged, 12 of them in metallic glasses. Three more, in trial cells of nitrides, gave no comparison, as the repeat found a lower start. No larger cell was tried.", "the_host": {"cells": "3 periodic cells with no surface, chosen from four or five for a low energy and no strong Bragg peak, though so small a cell can be partly ordered or demixed. Learned potentials quenched them from the melt (NEP89, under 1 GPa, at about 100 K/ps; PET-MAD-S 1.6 at about 200 K/ps), with springs to keep hot anions from pairing. The learned PET-MAD-S 1.6 annealed each briefly and kept whichever of 500 or more local disturbances, swaps of unlike atoms among them, lowered it, and r²SCAN relaxed it to about zero stress. Such a glass can still settle further, and a deposited film can be more porous, less pure or crystalline.", "atoms_in_a_cell": {"N": 56, "Nb": 56}, "in_r²SCAN_without_spin": {"density_g_cm3": 7.47, "one_cell's_rough_bulk_modulus_GPa": 240, "states_at_the_Fermi_level_per_eV_and_atom": 0.36, "mean_Bader_charges_e": {"N": -1.64, "Nb": 1.64}}}, "over_the_voids": {"solution_energy_eV": {"count": 6, "mean": {"PBEsol": 0.46}, "r²SCAN's_range": [0.1], "r²SCAN's_standard_error": 0.22, "methods'_agreement_beyond_0.05_eV": {"on_each_member's_sign": {"agree": 5, "disagree": 1}, "on_each_pair's_order": {"agree": 11, "disagree": 0, "too_close_to_tell": 4}}}, "barrier_eV": {"count": 6, "mean": {"r²SCAN": 1.74, "PBEsol": 1.84, "RPBE": 1.59}, "r²SCAN's_range": [0.75], "r²SCAN's_standard_error": 0.39, "methods'_agreement_beyond_0.05_eV": {"on_each_member's_sign": {"agree": 6, "disagree": 0}, "on_each_pair's_order": {"agree": 13, "disagree": 2}}}, "top_over_the_element_eV": {"count": 6, "mean": {"r²SCAN": 2.62, "PBEsol": 2.3, "RPBE": 2.57}, "r²SCAN's_range": [1.54], "r²SCAN's_standard_error": 0.29, "methods'_agreement_beyond_0.05_eV": {"on_each_member's_sign": {"agree": 6, "disagree": 0}, "on_each_pair's_order": {"agree": 13, "disagree": 2}}}}, "voids": [{"cell": 1, "solution_energy_eV": {"r²SCAN": 0.1, "PBEsol": -0.14, "RPBE": 0.35}, "barrier_eV": {"r²SCAN": 2.76, "PBEsol": 2.44, "RPBE": 2.51}, "top_over_the_element_eV": {"r²SCAN": 2.86, "PBEsol": 2.3, "RPBE": 2.85}, "end_over_start_eV": {"r²SCAN": 2.26, "PBEsol": 1.88, "RPBE": 2.06}, "log10_of_the_hop's_rate_per_s": {"100 °C": {"r²SCAN": -24.4, "PBEsol": -20.0, "RPBE": -21.0, "spread": 4.4}, "400 °C": {"r²SCAN": -7.5, "PBEsol": -5.1, "RPBE": -5.6, "spread": 2.4}}, "in_r²SCAN": {"start's_distance_from_the_void_Å": 0.5, "at_the_start": {"neighbours": {"N": {"count": 5, "shortest_Å": 2.05, "mean_Å": 2.18}, "Nb": {"count": 10, "shortest_Å": 2.69, "mean_Å": 2.99}}, "charge_e": 0.87, "volume_Å³": 13.1, "moment_μB": 0.0, "atoms_near": "N 1.37 0.93 1.20; N 0.22 -2.05 -0.60; N -2.11 0.07 -0.48; N -0.20 2.01 -0.80; N -0.24 -1.28 1.98; Nb 1.54 -1.94 1.05; Nb -1.85 2.00 0.59; Nb 1.18 -1.28 -2.26; Nb 2.84 0.33 -0.18; Nb -0.10 0.80 2.76; Nb -1.67 -1.92 -1.39; Nb -1.45 1.00 -2.32; Nb 1.30 1.70 -2.39; Nb -2.97 -0.83 1.22; N -0.79 -1.03 -3.11; N -2.22 0.78 2.41; N -0.32 2.83 1.94; Nb 1.47 3.04 0.77"}, "host_atoms_displaced_over_1_Å_at_the_start": {}, "rise_in_the_cell's_pressure_on_insertion_GPa": 0.97, "estimated_change_at_a_relaxed_volume_eV": {"solution_energy": -0.02, "barrier": -0.01}, "at_the_top": {"neighbours": {"N": {"count": 4, "shortest_Å": 2.02, "mean_Å": 2.15}, "Nb": {"count": 9, "shortest_Å": 2.61, "mean_Å": 3.09}}, "charge_e": 0.85, "volume_Å³": 15.5, "moment_μB": 0.0}, "moving_most_across_the_top": "N, 2.1 Å from the guest", "at_the_end": {"neighbours": {"N": {"count": 5, "shortest_Å": 2.11, "mean_Å": 2.23}, "Nb": {"count": 9, "shortest_Å": 2.67, "mean_Å": 3.0}}, "charge_e": 0.81, "volume_Å³": 14.6, "moment_μB": 0.0}, "jump_Å": 2.33, "neighbours_left_behind": 8, "other_atoms_that_moved_over_1_Å": ["N 2.5", "Nb 1.7", "N 1.2"], "band": [[0.0, 0.0], [0.1, 0.67], [0.1, 1.28], [0.1, 0.68], [0.1], [0.5, 2.15], [1.1, 1.98], [1.4, 2.17], [1.8, 2.74], [2.2, 2.38], [2.3, 2.16]], "other_bands'_tops_eV": ["2.80", "4.81 (unfinished)", "5.21 (unfinished)"], "moved_with_spin": false, "rise_in_the_cell's_pressure_from_start_to_top_GPa": 0.28}}, {"cell": 1, "solution_energy_eV": {"PBEsol": 0.35, "RPBE": 0.82}, "barrier_eV": {"PBEsol": 3.37, "RPBE": 2.74}, "top_over_the_element_eV": {"PBEsol": 3.72, "RPBE": 3.56}, "end_over_start_eV": {"PBEsol": 3.17, "RPBE": 2.52}, "log10_of_the_hop's_rate_per_s": {"100 °C": {"r²SCAN": -26.8, "PBEsol": -32.7, "RPBE": -24.1, "spread": 8.6}, "400 °C": {"r²SCAN": -8.9, "PBEsol": -12.1, "RPBE": -7.3, "spread": 4.8}}, "in_r²SCAN": {"start's_distance_from_the_void_Å": 0.4, "at_the_start": {"neighbours": {"N": {"count": 5, "shortest_Å": 2.05, "mean_Å": 2.16}, "Nb": {"count": 10, "shortest_Å": 2.78, "mean_Å": 2.95}}, "charge_e": 0.92, "volume_Å³": 12.8, "moment_μB": 0.0, "atoms_near": "N 1.14 -1.40 0.96; N -1.41 0.76 -1.32; N 1.22 0.06 -1.77; N -0.32 1.42 1.70; N -0.48 -1.88 -1.23; Nb 2.69 0.66 -0.27; Nb 0.23 2.08 -1.84; Nb -1.86 2.07 0.27; Nb -0.86 -2.50 0.95; Nb -2.49 -0.98 -0.99; Nb 1.65 -2.10 -1.08; Nb 1.29 0.25 2.61; Nb -1.66 -0.05 2.59; N -2.70 -1.30 1.15; Nb 1.04 2.95 0.98; Nb -0.24 -0.62 -3.28; N -0.47 3.46 -0.38"}, "host_atoms_displaced_over_1_Å_at_the_start": {}, "rise_in_the_cell's_pressure_on_insertion_GPa": 1.62, "estimated_change_at_a_relaxed_volume_eV": {"solution_energy": -0.05, "barrier": -0.24}, "at_the_top": {"neighbours": {"N": {"count": 3, "shortest_Å": 1.98, "mean_Å": 2.16}, "Nb": {"count": 10, "shortest_Å": 2.46, "mean_Å": 3.06}}, "charge_e": 0.58, "volume_Å³": 15.2, "moment_μB": 0.0}, "moving_most_across_the_top": "the guest", "at_the_end": {"neighbours": {"N": {"count": 3, "shortest_Å": 2.05, "mean_Å": 2.1}, "Nb": {"count": 8, "shortest_Å": 2.5, "mean_Å": 2.82}}, "charge_e": 0.35, "volume_Å³": 14.9, "moment_μB": 0.0}, "jump_Å": 2.95, "neighbours_left_behind": 12, "other_atoms_that_moved_over_1_Å": ["Nb 1.6", "N 1.3"], "band": [[0.0, 0.0], [0.5, 0.4], [0.7, 1.14], [0.9, 1.33], [1.4, 1.85], [1.6, 1.77], [1.6, 1.91], [1.6, 2.76], [2.1, 3.11], [2.7, 3.05], [3.0, 2.86]], "other_bands'_tops_eV": ["3.85", "4.14 (unfinished)", "4.83 (unfinished)", "5.04 (unfinished)"], "moved_with_spin": false, "rise_in_the_cell's_pressure_from_start_to_top_GPa": 2.39}}, {"cell": 2, "solution_energy_eV": {"r²SCAN": 0.6, "PBEsol": 0.13, "RPBE": 0.85}, "barrier_eV": {"r²SCAN": 0.95, "PBEsol": 1.34, "RPBE": 0.87}, "top_over_the_element_eV": {"r²SCAN": 1.54, "PBEsol": 1.47, "RPBE": 1.71}, "end_over_start_eV": {"r²SCAN": -0.11, "PBEsol": 0.11, "RPBE": -0.02}, "log10_of_the_hop's_rate_per_s": {"100 °C": {"r²SCAN": 0.1, "PBEsol": -5.2, "RPBE": 1.2, "spread": 6.4}, "400 °C": {"r²SCAN": 6.1, "PBEsol": 3.1, "RPBE": 6.7, "spread": 3.6}}, "in_r²SCAN": {"start's_distance_from_the_void_Å": 0.2, "at_the_start": {"neighbours": {"N": {"count": 6, "shortest_Å": 2.18, "mean_Å": 2.3}, "Nb": {"count": 9, "shortest_Å": 2.71, "mean_Å": 3.08}}, "charge_e": 1.2, "volume_Å³": 13.4, "moment_μB": 0.0}, "host_atoms_displaced_over_1_Å_at_the_start": {}, "rise_in_the_cell's_pressure_on_insertion_GPa": 0.18, "estimated_change_at_a_relaxed_volume_eV": {"solution_energy": 0.0, "barrier": -0.08}, "at_the_top": {"neighbours": {"N": {"count": 3, "shortest_Å": 1.98, "mean_Å": 2.04}, "Nb": {"count": 6, "shortest_Å": 2.53, "mean_Å": 2.86}}, "charge_e": 0.72, "volume_Å³": 15.7, "moment_μB": 0.0, "atoms_near": "N -1.23 -0.64 1.41; N -1.24 1.18 -1.14; N 1.91 0.39 -0.77; Nb 0.57 -1.94 -1.51; Nb 0.56 1.09 -2.33; Nb -2.34 -1.09 -0.64; Nb 0.27 0.07 2.83; Nb 2.73 -0.06 1.11; N 1.84 1.36 2.34; N -1.77 2.19 1.74; N -1.28 -2.82 -1.41; N 1.82 -1.23 2.72; Nb -2.68 2.35 -0.15"}, "moving_most_across_the_top": "the guest", "at_the_end": {"neighbours": {"N": {"count": 3, "shortest_Å": 1.99, "mean_Å": 2.09}, "Nb": {"count": 7, "shortest_Å": 2.58, "mean_Å": 2.86}}, "charge_e": 0.59, "volume_Å³": 15.8, "moment_μB": 0.0}, "jump_Å": 2.16, "neighbours_left_behind": 8, "other_atoms_that_moved_over_1_Å": ["Nb 1.9"], "band": [[0.0, 0.0], [0.1, 0.0], [0.6, 0.39], [0.7, 0.35], [1.0, 0.41], [1.0, 0.39], [1.3, 0.51], [1.7, 1.0], [1.9, 0.2], [2.1, -0.03], [2.2, -0.07]], "band's_warnings": ["neb_end_point"], "other_bands'_tops_eV": ["1.24 (unfinished)", "1.91 (unfinished)", "2.44 (unfinished)", "2.44 (unfinished)", "1.16 (unfinished)"], "moved_with_spin": false, "rise_in_the_cell's_pressure_from_start_to_top_GPa": 1.98}}, {"cell": 2, "took_the_site_of_a_host_atom": "Nb", "doubts": ["Some of these results are doubtful; see the notes after them."], "solution_energy_eV": {"r²SCAN": 0.76, "PBEsol": 0.41, "RPBE": 0.84}, "barrier_eV": {"r²SCAN": 1.98, "PBEsol": 1.95, "RPBE": 1.86}, "top_over_the_element_eV": {"r²SCAN": 2.74, "PBEsol": 2.37, "RPBE": 2.71}, "end_over_start_eV": {"r²SCAN": 1.07, "PBEsol": 0.93, "RPBE": 0.82}, "log10_of_the_hop's_rate_per_s": {"100 °C": {"r²SCAN": -13.8, "PBEsol": -13.5, "RPBE": -12.3, "spread": 1.5}, "400 °C": {"r²SCAN": -1.6, "PBEsol": -1.5, "RPBE": -0.8, "spread": 0.8}}, "host_settled_by_eV": {"r²SCAN": 1.02}, "in_r²SCAN": {"start's_distance_from_the_void_Å": 2.4, "at_the_start": {"neighbours": {"N": {"count": 3, "shortest_Å": 2.11, "mean_Å": 2.14}, "Nb": {"count": 9, "shortest_Å": 2.72, "mean_Å": 3.06}}, "charge_e": 0.54, "volume_Å³": 17.2, "moment_μB": 0.0, "atoms_near": "N -1.33 -1.46 -0.74; N -1.05 0.90 1.61; N 1.42 1.68 -0.02; Nb -2.71 0.13 0.22; Nb 0.24 2.22 -1.71; Nb -1.69 -0.22 -2.32; Nb -0.68 -2.75 0.72; Nb 2.72 0.45 -1.21; Nb -0.10 2.88 1.08; Nb 2.46 1.15 1.70; N -0.18 -1.95 2.61; Nb 2.15 -1.68 1.99; N 2.06 -1.12 -2.44; N -1.42 3.03 -0.76; Nb 2.47 -2.42 -0.84; N 1.37 -3.23 0.76"}, "host_atoms_displaced_over_1_Å_at_the_start": {"Nb": 1}, "rise_in_the_cell's_pressure_on_insertion_GPa": 0.54, "estimated_change_at_a_relaxed_volume_eV": {"solution_energy": 0.01, "barrier": -0.02}, "at_the_top": {"neighbours": {"N": {"count": 3, "shortest_Å": 1.99, "mean_Å": 2.06}, "Nb": {"count": 8, "shortest_Å": 2.7, "mean_Å": 2.86}}, "charge_e": 0.6, "volume_Å³": 16.1, "moment_μB": 0.0}, "moving_most_across_the_top": "N, 2.0 Å from the guest", "at_the_end": {"neighbours": {"N": {"count": 3, "shortest_Å": 1.99, "mean_Å": 2.06}, "Nb": {"count": 9, "shortest_Å": 2.61, "mean_Å": 2.97}}, "charge_e": 0.48, "volume_Å³": 16.8, "moment_μB": 0.0}, "jump_Å": 2.17, "neighbours_left_behind": 6, "other_atoms_that_moved_over_1_Å": [], "band": [[0.0, 0.0], [0.3, 0.32], [1.1, 1.06], [1.1, 1.13], [1.4, 1.69], [1.7, 1.77], [1.9, 1.8], [2.0, 1.5], [2.2, 1.76], [2.1, 1.68], [2.2, 1.12]], "other_bands'_tops_eV": ["2.89 (unfinished)", "2.97 (unfinished)", "6.04 (unfinished)"], "moved_with_spin": false, "rise_in_the_cell's_pressure_from_start_to_top_GPa": 1.33}, "notes_on_the_results": {"doubts": ["The host settled by 1.0 eV around this guest, so its cell is no longer quite the one that other guests met."]}}, {"cell": 3, "barrier_eV": {"PBEsol": 0.83, "RPBE": 0.81}, "end_over_start_eV": {"PBEsol": 0.57, "RPBE": 0.48}, "log10_of_the_hop's_rate_per_s": {"100 °C": {"r²SCAN": -1.4, "PBEsol": 1.7, "RPBE": 1.9, "spread": 3.3}, "400 °C": {"r²SCAN": 5.2, "PBEsol": 6.9, "RPBE": 7.1, "spread": 1.9}}, "in_r²SCAN": {"start's_distance_from_the_void_Å": 0.2, "at_the_start": {"neighbours": {"N": {"count": 6, "shortest_Å": 2.11, "mean_Å": 2.24}, "Nb": {"count": 8, "shortest_Å": 2.62, "mean_Å": 2.94}}, "charge_e": 1.17, "volume_Å³": 12.1, "moment_μB": 0.0}, "host_atoms_displaced_over_1_Å_at_the_start": {}, "rise_in_the_cell's_pressure_on_insertion_GPa": 0.92, "estimated_change_at_a_relaxed_volume_eV": {"solution_energy": -0.02, "barrier": -0.02}, "at_the_top": {"neighbours": {"N": {"count": 5, "shortest_Å": 2.13, "mean_Å": 2.18}, "Nb": {"count": 8, "shortest_Å": 2.58, "mean_Å": 3.07}}, "charge_e": 1.21, "volume_Å³": 14.5, "moment_μB": 0.0}, "moving_most_across_the_top": "the guest", "at_the_end": {"neighbours": {"N": {"count": 4, "shortest_Å": 1.92, "mean_Å": 2.03}, "Nb": {"count": 9, "shortest_Å": 2.68, "mean_Å": 3.11}}, "charge_e": 1.28, "volume_Å³": 13.3, "moment_μB": 0.0}, "jump_Å": 2.48, "neighbours_left_behind": 9, "other_atoms_that_moved_over_1_Å": ["Nb 1.5"], "band": [[0.0, 0.0], [0.2, 0.29], [0.7, 0.72], [1.2, 0.63], [1.1, 0.42], [1.2, 0.45], [1.3, 0.19], [1.9, 0.74], [2.3, 1.09], [2.5, 0.89], [2.5, 0.67]], "other_bands'_tops_eV": ["1.66 (unfinished)", "2.35 (unfinished)", "2.45 (unfinished)", "2.54 (unfinished)"], "moved_with_spin": false, "rise_in_the_cell's_pressure_from_start_to_top_GPa": 0.41}}, {"cell": 3, "doubts": ["Some of these results are doubtful; see the notes after them."], "solution_energy_eV": {"r²SCAN": 1.5, "PBEsol": 0.92, "RPBE": 1.39}, "barrier_eV": {"r²SCAN": 0.75, "PBEsol": 1.11, "RPBE": 0.79}, "top_over_the_element_eV": {"r²SCAN": 2.25, "PBEsol": 2.03, "RPBE": 2.18}, "end_over_start_eV": {"r²SCAN": -0.6, "PBEsol": -0.59, "RPBE": -0.67}, "log10_of_the_hop's_rate_per_s": {"100 °C": {"r²SCAN": 2.8, "PBEsol": -2.2, "RPBE": 2.3, "spread": 5.0}, "400 °C": {"r²SCAN": 7.5, "PBEsol": 4.8, "RPBE": 7.3, "spread": 2.7}}, "in_r²SCAN": {"start's_distance_from_the_void_Å": 0.1, "at_the_start": {"neighbours": {"N": {"count": 5, "shortest_Å": 2.02, "mean_Å": 2.25}, "Nb": {"count": 10, "shortest_Å": 2.68, "mean_Å": 2.93}}, "charge_e": 0.64, "volume_Å³": 13.6, "moment_μB": 0.0}, "host_atoms_displaced_over_1_Å_at_the_start": {}, "rise_in_the_cell's_pressure_on_insertion_GPa": 1.68, "estimated_change_at_a_relaxed_volume_eV": {"solution_energy": -0.06, "barrier": -0.08}, "at_the_top": {"neighbours": {"N": {"count": 3, "shortest_Å": 2.06, "mean_Å": 2.09}, "Nb": {"count": 9, "shortest_Å": 2.56, "mean_Å": 2.95}}, "charge_e": 0.38, "volume_Å³": 15.8, "moment_μB": 0.0}, "moving_most_across_the_top": "N, 3.4 Å from the guest", "at_the_end": {"neighbours": {"N": {"count": 3, "shortest_Å": 2.08, "mean_Å": 2.14}, "Nb": {"count": 8, "shortest_Å": 2.66, "mean_Å": 3.01}}, "charge_e": 0.5, "volume_Å³": 17.2, "moment_μB": 0.0}, "jump_Å": 2.45, "neighbours_left_behind": 8, "other_atoms_that_moved_over_1_Å": ["Nb 2.4", "N 1.8", "N 1.3"], "band": [[0.0, 0.0], [0.1, 0.38], [0.8, 0.48], [0.9, 0.5], [0.9], [0.9, 0.24], [1.0, 0.17], [1.5, 0.21], [2.1, -0.07], [2.4, -0.46], [2.5, -0.55]], "other_bands'_tops_eV": ["1.05", "1.66", "2.80 (unfinished)", "3.41 (unfinished)"], "moved_with_spin": false, "rise_in_the_cell's_pressure_from_start_to_top_GPa": 0.99}, "notes_on_the_results": {"doubts": ["The motion across the top is chiefly that of other atoms, so the barrier of the hopping atom's own step may differ."]}}], "run_times": ["a search for paths on the learned potential PET-MAD-S 1.6 (113 atoms): 3,694 s on 16 vCPUs (AMD EPYC).", "r²SCAN relaxations and elastic bands in our DFT code, for a guest in a void, 12 runs (113 atoms): 47 to 123 s each on one H200.", "searches for saddles and their ends with a learned potential, and not DFT, 6 runs (113 atoms): 34 to 158 s each on one shared H100.", "searches for lower electronic states, and single points in r²SCAN, PBEsol and RPBE, in our DFT code, 10 runs (112 to 113 atoms): 28 to 99 s each on one H200.", "r²SCAN relaxation of an element's crystal in our DFT code (1 atoms): 9 s on 8 vCPUs (AMD EPYC).", "PBEsol relaxation of an element's crystal in our DFT code (1 atoms): 7 s on 8 vCPUs (AMD EPYC).", "RPBE relaxation of an element's crystal in our DFT code (1 atoms): 6 s on 8 vCPUs (AMD EPYC)."]}